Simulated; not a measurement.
{"title": "Cl₂ breaking the Si–Si dimer bond of (*Si)₂(*SiCl)SiCl, on Si(100)-(2×1), with one Cl on each dimer atom (doped with P)", "sort": "cleavage of a dimer bond", "process": "chemical etching, by neutral molecules or atoms in a vacuum, with no ions, light or solvent", "equation": "(*Si)₂(*SiCl)SiCl + Cl₂(g) → (*Si)₂SiCl₂ + *SiCl₂", "notation": "A star marks an atom that is bound to the rest of the solid, a dot a dangling bond, and (g) one molecule or atom in the gas.", "surface": "Si(100)-(2×1), with one Cl on each dimer atom. P took the place of one Si atom below the surface, two bonds from the reacting atom. The cell is neutral.", "molecules": ["Cl₂, chlorine"], "series": [{"series": "A molecule breaks one of a surface atom's bonds (the proton's relay: none; the surface: Si(100)-(2×1), with one Cl on each dimer atom; the site: 1; the bond: to *SiCl (a dimer bond); the atom's end groups: Cl; the atom's bonds to the solid: 3; the dopant: P)", "what_changes": "the etchant", "here": "Cl₂"}, {"series": "A molecule breaks one of a surface atom's bonds (the etchant: Cl₂; the proton's relay: none; the surface: Si(100)-(2×1), with one Cl on each dimer atom; the site: 1; the atom's end groups: Cl; the atom's bonds to the solid: 3; the dopant: P; the kind of bond: one to the solid)", "what_changes": "the bond", "here": "to *SiCl (a dimer bond)"}, {"series": "A molecule breaks one of a surface atom's bonds (the etchant: Cl₂; the proton's relay: none; the surface: Si(100)-(2×1), with one Cl on each dimer atom; the site: 1; the bond: to *SiCl (a dimer bond); the atom's end groups: Cl; the atom's bonds to the solid: 3)", "what_changes": "the dopant", "here": "P"}, {"series": "A molecule breaks one of a surface atom's bonds (the etchant: X₂; the proton's relay: none; the surface: Si(100)-(2×1), with one X on each dimer atom; the site: 1; the bond: to *SiX (a dimer bond); the atom's end groups: X; the atom's bonds to the solid: 3; the dopant: P)", "what_changes": "the halogen X", "here": "Cl"}], "method": {"slab": "The slab was cut from the bulk crystal, with 7 atomic layers and an H-capped back. The lowest 2 layers and their H are held. For this record DFT relaxed all but the 32 held atoms of the slab's 80 (Si₅₅PH₁₆Cl₈), in a periodic cell of 10.87 by 10.87 Å at 90° (1.18 nm²) that is 27.5 Å high. The cell's sides and the held atoms' places were set beforehand, with our DFT code, another plane-wave PAW code.", "dft": "Plane-wave PAW DFT in VASP 6.6.1, with a cutoff of 500 eV, a 2×2 mesh of k-points shifted from Γ by 0.5 and 0.5 of a step, Gaussian smearing of 0.01 eV and a dipole correction. Each gas is one molecule in a box, at the same cutoff. The PAW datasets are VASP's Cl_h, H_GW, P_h and Si, whose projectors are applied in real space on slabs. Structures were converged on r²SCAN+rVV10's own forces, to 0.03 eV/Å unless a doubt says otherwise, by our optimiser, in which a learned potential only chooses the next point. Each energy is then a single point from a fresh start, with its total moment held at a whole number. Where a closed shell on a slab had orbitals that polarise easily, or a narrow gap, a start with opposed moments was tried too, and a triplet if that won, if the gap was narrow or, in r²SCAN+rVV10, if one atom had filled and empty levels close together. A molecule with a small gap was tried at other total moments. Other methods began from r²SCAN+rVV10's moments, and on a slab kept an open shell's total. The lowest state is given, and that search can miss a lower one. The values in HSE06-D3(BJ), rev-vdW-DF2 and RPBE are such single points on r²SCAN+rVV10's structures, and not those methods' own minima or saddles. RPBE has no dispersion term, so can put a state that dispersion binds, as it does a large adsorbed molecule, far too high. Short launches in RPBE start each run, seed its spins, and print the charges of r²SCAN+rVV10's orbitals, which they then hold still. Their energies and forces, of which VASP can warn, aren't used. HSE06's exact exchange is on VASP's coarser grid (PRECFOCK = Fast), which by an estimate puts about 1% of such cases off by 0.02 to 0.05 eV, or over 10% of a small value.", "search": "Paths were searched with the potential PET-MAD (PET-MAD-S 1.6, learned from r²SCAN without spin), with D3(BJ) added. From 1 choice of reacting atoms it relaxed 106 poses with the bonds half made, tried to climb from 16 of them to saddles, and drove the bonds from 10 other starts, and found 6 paths, repeats included. 2 of the lowest paths were then tried in DFT. A path, or another reaction altogether, may exist. Beside those counts, a second search from 29 new starts, with another learned potential, offered DFT no further path. Paths that begin after some other reaction were refused. That was so for 4 of the first search's tries, so another reaction may come first. Products with no other broken bond were also sought from every side of the bond. A further try sought open lines along which to lead the etchant to the bond, but none looked promising in PET-MAD, so DFT followed none.", "zero_point_terms": "They are harmonic, from the vibrations of 10 atoms at and around the reacting bonds, with all the others held. DFT's are from central differences of 0.03 Å, which soften the turning of an X–H, so that a free H₂'s or HF's reads up to about 200i cm⁻¹. "}, "known_errors": ["Where 17 saddles from the same search were set against experiments, mostly for small molecules on silicon and metals, r²SCAN+rVV10's energy from the gas was off by 0.38 eV on average (70% of their mean size), and too low in 16. Against seven measured activation energies of eliminations from silanes, halodisilanes and germanes in the gas, r²SCAN+rVV10 with zero-point terms was off by 0.18 eV on average (8%), and missed our mark on the changes between like reactions (0.28 eV off, or about 100% of their mean size). On those molecules ωB97M-V (7%) and CCSD(T) (5%) met our marks. The highest step of one atom's removal didn't predict the measured activation energies of eight whole etches of Si and SiO₂, and missed our mark. Three of those, all by halogens or their atoms, had a stage for which no path to a stable product was found, and the other five were off by 0.8 eV on average (about 80%). These checks, and any counts of repeated searches, are from calculations in our DFT code, another code. The quickest 26 of 28 steps that were searched afresh in both codes had the same sort of outcome, though in one a search found only a part of the path. Their r²SCAN+rVV10 barriers and other energies differed by a mean 0.018 eV (under 2%), and by at most 0.05 eV but for two reaction energies (0.13 and 0.28 eV), whose searches probably found different products. The other 2 weren't compared.", "In a random 44 steps with a whole barrier, a harder search from another seed moved that by a mean 0.04 eV (3%), and lowered no highest saddle by over 0.05 eV, but in two it found only a barrier 0.3 or 0.5 eV (5 or 48%) higher. Of eight with a partial or stray path, it lowered one by 1.05 eV (75% of those barriers' mean). Of 11 with no barrier, it gave a saddle in one. ", "Energies are electronic ones, extrapolated to no smearing, with no zero-point, thermal or entropy terms and no spin–orbit coupling. They hold for this slab and coverage, and the slab's size wasn't varied for this case.", "One dopant atom in so small a slab is very heavy doping (about 2% of its Si atoms), with no depletion layer. Where its carrier leaves the band for the reacting site, the k-mesh is coarse: in our DFT code a finer one lowered two such barriers on B-doped Si by 0.09 eV (6%). "], "doubts": ["In this step both of the molecule's halves form new bonds. A step in which one atom is taken and the rest escapes as a radical wasn't searched, and may be easier.", "Some of these results are doubtful; see the notes after them."], "reacting_bonds": {"mechanism_searched": "The reacting Si atom gains Cl, and the Si atom from which it parts gains Cl.", "where_the_product's_search_began": "directly", "bonds_to_form": ["Si49–Cl81", "Si52–Cl82"], "bonds_to_break": ["Cl81–Cl82", "Si49–Si52"]}, "outcome": "No path for this step was found, so the barrier is unknown. The search ended thus: “The search hadn't ended after 149 DFT calculations.” The product is the lowest that a separate search with the potential found, relaxed by DFT.", "values": [{"quantity": "barrier", "definition": "No path was found.", "eV": null}, {"quantity": "adsorption energy", "definition": "The energy of the adsorbed complex less that of the reactants apart. It's negative where the gas binds, before it reacts. Only places near the reacting sites were searched.", "eV": {"r²SCAN+rVV10": -0.19, "HSE06-D3(BJ)": -0.21, "rev-vdW-DF2": -0.18, "RPBE": 0.12}, "agreement": "The slab's 3 methods with dispersion agree on the sign, and span 0.03 eV, or 16% of r²SCAN+rVV10's value. RPBE, without dispersion, has the opposite sign to r²SCAN+rVV10.", "zero_point_term_to_add_eV": {"r²SCAN+rVV10": 0.01}}, {"quantity": "reaction energy", "definition": "The energy of the surface after the step less that of the reactants apart. It's negative where the step releases energy.", "eV": {"r²SCAN+rVV10": -1.6, "HSE06-D3(BJ)": -1.5, "rev-vdW-DF2": -1.53, "RPBE": -0.05}, "agreement": "The slab's 3 methods with dispersion agree on the sign, and span 0.10 eV, or 6% of r²SCAN+rVV10's value. RPBE, without dispersion, has the same sign as r²SCAN+rVV10.", "zero_point_term_to_add_eV": {"r²SCAN+rVV10": 0.03}}], "notes": ["HSE06-D3(BJ)'s values, and any that build on them, are less sure for the surface before the step, the adsorbed complex and the surface after the step, where r²SCAN+rVV10's gap is under 0.3 eV, since exact exchange on so few k-points can open a false gap."], "states": {"about": "All of these are r²SCAN+rVV10's, unless a key names another method. An atom's number is its place in the cell, and a bonded neighbour is any atom within about 1.3 times the sum of the covalent radii, which at a saddle can be a mere contact. Energies count from the surface before the step, with any arriving gas far away. An atom's moment is that within its Voronoi cell. A slab's gap and edges are those of the whole thin slab at its k-points, surface states and underside included, so they aren't the material's own. Those points omit Γ, so they can overstate even the slab's gap, and serve only to compare states. Where a molecule has no bound empty level, its LUMO is a state of its box. The dipole is the whole cell's, and is positive where its positive end is on top. Bader's charges are left out where their basins were doubtful, and on a slab with covalent bonds between like atoms, where their signs can mislead. Hirshfeld's are on another scale, and are usually several times smaller. ", "in_order": [{"state": "the surface before the step", "is": "a minimum", "lengths_Å": {"Si49–Si52": 2.4}, "bonded_neighbours_Å": {"Si49": "Cl73 2.06, Si48 2.34, Si41 2.36, Si52 2.40", "Si52": "Cl76 2.06, Si43 2.34, Si44 2.36, Si49 2.40"}, "hirshfeld_charges_e": {"Si49": 0.09, "Si52": 0.09}, "moments_muB": {"cell": 1.0}, "gap_eV": {"r²SCAN+rVV10": 0.0, "HSE06-D3(BJ)": 0.0}, "dipole_e_Å": -0.63}, {"state": "the arriving gas", "is": "a molecule of Cl₂", "lengths_Å": {"Cl81–Cl82": 1.99}, "bonded_neighbours_Å": {"Cl81": "Cl82 1.99", "Cl82": "Cl81 1.99"}, "hirshfeld_charges_e": {"Cl81": 0.0, "Cl82": 0.0}, "homo_lumo_gap_eV": {"r²SCAN+rVV10": 3.5, "HSE06-D3(BJ)": 4.8}}, {"state": "the adsorbed complex", "is": "a minimum off the path, the lowest that was found with the gas whole, which may lie at another site", "energy_eV": -0.19, "lengths_Å": {"Cl81–Cl82": 1.99, "Cl81–Cl75": 3.55, "Cl81–Cl80": 3.57}, "bonded_neighbours_Å": {"Cl75": "Si51 2.06", "Cl80": "Si56 2.06", "Cl81": "Cl82 1.99", "Cl82": "Cl81 1.99"}, "hirshfeld_charges_e": {"Cl75": -0.09, "Cl80": -0.09, "Cl81": 0.0, "Cl82": 0.0}, "moments_muB": {"cell": 1.0}, "gap_eV": {"r²SCAN+rVV10": 0.0, "HSE06-D3(BJ)": 0.0}, "dipole_e_Å": -0.66}, {"state": "the surface after the step", "is": "a minimum", "energy_eV": -1.6, "lengths_Å": {"Si49–Cl81": 2.09, "Si52–Cl82": 2.1, "Cl81–Cl82": 2.98, "Si49–Si52": 3.99}, "bonded_neighbours_Å": {"Si49": "Cl73 2.04, Cl81 2.09, Si48 2.32, Si41 2.32", "Si52": "Cl82 2.10, Cl76 2.15, Cl81 2.64, Si43 2.41, Si44 2.41", "Cl81": "Si49 2.09, Si52 2.64", "Cl82": "Si52 2.10"}, "hirshfeld_charges_e": {"Si49": 0.16, "Si52": 0.2, "Cl81": 0.0, "Cl82": -0.11}, "moments_muB": {"cell": 1.0}, "gap_eV": {"r²SCAN+rVV10": 0.0, "HSE06-D3(BJ)": 0.0}, "dipole_e_Å": -0.59, "other_bonds_since_the_reactants": "Si52–Cl81 formed"}]}, "structures": {"about": "Positions in Å of the reacting groups and the atoms that hold them, with the vacuum along +z. The minima and saddles are r²SCAN+rVV10's. The slab is periodic in its plane, so two bonded atoms may be printed a cell apart.", "the surface before the step": "Si41 4.16 6.71 13.62; Si43 4.00 1.41 13.68; Si44 6.71 4.16 13.62; Si48 1.41 4.00 13.68; Si49 3.22 4.92 14.84; Si52 4.92 3.22 14.84; Cl73 2.77 5.50 16.76; Cl76 5.51 2.76 16.75", "the surface after the step": "Si41 4.18 6.80 13.49; Si43 4.11 1.35 13.82; Si44 6.68 4.18 13.72; Si48 1.39 3.98 13.66; Si49 2.82 5.42 14.77; Si52 5.62 2.60 15.20; Cl73 1.78 6.67 16.00; Cl76 7.70 2.54 15.78; Cl81 4.01 4.45 16.20; Cl82 5.08 1.81 17.06"}, "notes_on_the_results": {"doubts": ["In the surface before the step, the adsorbed complex and the surface after the step the slab has no gap over its k-points, as where a carrier spreads through it, so its total moment is only the one that was imposed. "]}, "run_times": ["r²SCAN+rVV10 relaxation in VASP, with the learned potential PET-MAD choosing the steps (80 atoms): 880 s on 16 vCPUs (Intel Xeon).", "r²SCAN+rVV10 single point in VASP, after a rough start in RPBE, 12 runs (80 to 82 atoms): 398 to 887 s each on 32 vCPUs (AMD EPYC, Intel Xeon).", "search for the step's paths with the learned potential PET-MAD and D3(BJ), 2 runs (82 atoms): 2,633 to 2,915 s each on 16 vCPUs (AMD EPYC).", "starts for a second search with the learned potential PET-MAD and D3(BJ), 2 runs (82 atoms): 239 to 393 s each on 8 vCPUs (AMD EPYC).", "searches for saddles and their ends with a learned potential, and not DFT, 2 runs (82 atoms): 37 to 147 s each on one shared H100.", "r²SCAN+rVV10 relaxation in VASP, with the learned potential PET-MAD choosing the steps, 8 runs (80 to 82 atoms): 534 to 3,265 s each on 32 vCPUs (AMD EPYC, Intel Xeon).", "r²SCAN+rVV10 relaxation of a molecule in VASP, with the learned potential PET-MAD choosing the steps (2 atoms): 92 s on 8 vCPUs (AMD EPYC).", "r²SCAN+rVV10 single point of a molecule in VASP, after a rough start in RPBE (2 atoms): 130 s on 8 vCPUs (AMD EPYC).", "r²SCAN+rVV10 search for saddles and their ends in VASP, with the learned potential PET-MAD choosing the steps, 2 runs (82 atoms): 33,811 to 87,200 s each on 32 vCPUs (AMD EPYC, Intel Xeon).", "search for the lowest product with the learned potential PET-MAD and D3(BJ) (82 atoms): 176 s on 16 vCPUs (AMD EPYC).", "rev-vdW-DF2 single point of a molecule in VASP, after a rough start in RPBE (2 atoms): 137 s on 8 vCPUs (AMD EPYC).", "RPBE single point of a molecule in VASP, after a rough start in RPBE (2 atoms): 50 s on 8 vCPUs (AMD EPYC).", "HSE06-D3(BJ) single point of a molecule in VASP, after a rough start in RPBE (2 atoms): 31 s on 8 vCPUs (AMD EPYC).", "rev-vdW-DF2 single point in VASP, after a rough start in RPBE, 6 runs (80 to 82 atoms): 197 to 552 s each on 32 vCPUs (AMD EPYC, Intel Xeon).", "RPBE single point in VASP, after a rough start in RPBE, 6 runs (80 to 82 atoms): 222 to 450 s each on 32 vCPUs (AMD EPYC, Intel Xeon).", "HSE06-D3(BJ) single point in VASP, after a rough start in RPBE, 6 runs (80 to 82 atoms): 1,963 to 6,960 s each on 32 vCPUs (AMD EPYC).", "r²SCAN+rVV10 force constants by finite differences in VASP, 7 runs (80 to 82 atoms): 4,599 to 10,841 s each on 32 vCPUs (AMD EPYC, Intel Xeon).", "r²SCAN+rVV10 force constants by finite differences in VASP (2 atoms): 271 s on 8 vCPUs (AMD EPYC).", "search for open lines to the bond with the learned potential PET-MAD and D3(BJ) (82 atoms): 492 s on 16 vCPUs (AMD EPYC).", "search for an intact product with the learned potential PET-MAD and D3(BJ) (82 atoms): 434 s on 16 vCPUs (AMD EPYC)."]}